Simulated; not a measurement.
{"film": "amorphous In–Ga oxide (In:Ga = 3:1)", "defect": "an oxygen vacancy", "method": "Plane-wave PAW DFT in VASP 6.6.1, with the potentials In_d, Ga_d_GW, Zn, O and H, at 450 eV, in a periodic amorphous cell of about 72 metal atoms, made self-consistent at the one k-point (¼, ¼, ¼). Each run begins with a rough one in PBEsol, which in a charged cell gives a BRMIX warning, as it starts from neutral atoms. Every run is a single point at a structure that r²SCAN relaxed in our DFT code, in a cell that a learned potential had quenched. A defect's structure is a minimum from a search about one site. It needn't be the lowest there, nor its charge the stable one. The cell has one defect for about 100 O, and a uniform background cancels any charge. Its O are matched to the perfect film's by the least movement, which also names any vacant site, and a distance from the defect is from the nearest of that site and its H. r²SCAN and LAK are meta-GGAs, and HSE06 is a screened hybrid. A quadrupole coupling, as NMR sees it, is C_Q = eQV_zz/h, where V_zz is the largest principal value in size of the electric field gradient at the nucleus, with the atoms at rest and no spin. η is that tensor's asymmetry, from 0 to 1, and near 1 the sign of C_Q means little. Q is 2.85783 for ²H, −25.58 for ¹⁷O, 772 for ¹¹⁵In, 107 for ⁷¹Ga and 122 for ⁶⁷Zn, in mb (Pyykkö, Mol. Phys. 116, 1328, 2018), the last good to 8%. The cores are frozen, so their polarisation is left out. The atoms described are any H, any hydroxyl's O, the nearest metal to any H on metal and, where electrons are trapped, the nearby metal or pair of metals whose spheres gain most s electrons in r²SCAN. Beside an H, those must also match the metals that hold the electrons in our DFT code. If that leaves no O or no metal, the most changed one is added, which is that within 4 Å whose 1s level the defect moves most, up or down. In, Ga and Zn count as bonded to O within 2.65, 2.35 and 2.5 Å, and to H within 2.45, 2.2 and 2.25, and H to O within 1.3.", "film's_making": "The film is modelled by 8 cubic, periodic and stoichiometric cells of 180 atoms, with no surface and no hydrogen of their own. A learned potential cooled each from a melt, at 10 K/ps from 1,900 to 700 K, at no pressure. r²SCAN relaxed the cells to zero pressure, though a cube keeps a shear stress of about 1 GPa, and aged them: it put a vacancy (neutral, and +2) or a proton at each O, or a hydride beside each metal atom, relaxed, undid that and relaxed again, and kept any form that was over 0.04 eV lower with no O–O or metal–metal bond. A wider search can still find lower ones. A sputtered or ALD film isn't made so, and its structure may differ.", "known_errors": "Against PySCF's r²SCAN with all electrons in 11 small molecules, the gradients at In, Ga and Zn were on average 10 to 12% too small with the usual potentials, and 2 to 4% with semicore ones, which free the next s and p shells. With either they were about 4% too small at O, and 3% too large at H. In four cells of amorphous InGaZnO₄, semicore potentials raised In's by 10%, Ga's by 9% and Zn's by 4%. No value here is corrected for that. In five defects' cells with the usual potentials, a cutoff of 600 eV or four k-points moved an element's in r²SCAN by under 1% on average. No larger cell was tried, and no second code has repeated a film.", "lab_check": "Against seven measured couplings of Zn, Ga and O in crystalline oxides and hydroxides, r²SCAN's median miss was 20%, which misses our bar of 15%, LAK's 20% and HSE06's 18%. r²SCAN's were 20 to 26% too small at three Ga, 43% at the one Zn, and up to 17% too large at three O. With semicore potentials, which we tried afterwards, its median miss was 18%. We found none at In or H, or in a film.", "series": "Quadrupole couplings: oxygen vacancies in amorphous In–Ga oxide (In:Ga = 3:1)", "cell": {"name": "cell 2, site 74", "atoms_with_no_defect": "In54 Ga18 O108", "side_Å": 13.36, "film's_density_g/cm³": 6.51}, "charge": "0", "metals_about_the_vacant_site_in_the_perfect_film": "In4", "atoms_within_4_Å_of_the_defect_or_described_below,_by_their_numbers_in_this_cell,_xyz_in_Å": "the vacant site: 0.00 0.00 0.00; In 7: 0.52 -1.69 0.36; O 178: -1.40 1.13 1.00; In 39: 1.04 -0.04 -1.92; In 11: 0.45 0.90 2.08; In 21: -1.87 1.16 -1.02; O 101: 1.67 -0.93 2.01; O 121: -0.94 0.32 -2.69; O 156: 2.40 1.35 1.17; O 164: 1.67 2.02 -1.76; O 89: -0.87 -2.45 1.80; O 74: 2.93 -0.88 -1.19; O 161: -0.92 3.27 -0.80; Ga 57: 2.62 2.48 -0.23; O 110: 1.31 -3.32 -0.64; O 134: -3.60 -0.03 -0.72; O 124: -0.44 -0.21 3.67; In 29: -1.51 3.29 1.26; O 131: 0.00 2.82 2.67; Ga 69: -1.64 -1.54 3.19", "about_this_form": ["In r²SCAN this form's highest filled level lies 0.3 to 0.7 eV under the conduction edge. "], "nuclei": [{"nucleus": "¹⁷O of atom 110", "is": "the most changed O within 4 Å", "neighbours_(and_how_many_O_each_metal_has)": "In at 2.04 Å (6 O), In at 2.06 Å (5 O), In at 2.07 Å (3 O)", "from_the_defect_Å": 3.63, "in_the_perfect_film": "In at 2.01 Å (4 O), In at 2.08 Å (6 O), In at 2.11 Å (5 O)", "moved_from_there_Å": 0.13, "in_the_perfect_film_in_r²SCAN": {"C_Q_MHz": 4.36, "η": 0.99}, "C_Q_MHz": {"r²SCAN": 4.74, "LAK": 4.31, "HSE06": 4.99}, "η": {"r²SCAN": 0.58, "LAK": 0.64, "HSE06": 0.54}}, {"nucleus": "¹¹⁵In of atom 7", "is": "a metal with a share of the trapped electrons", "neighbours": "O at 2.07, 2.14 and 2.15 Å; nearest metal In at 2.87 Å", "from_the_defect_Å": 1.81, "in_the_perfect_film": "O at 2.01, 2.06, 2.11 and 2.18 Å; nearest metal In at 3.07 Å", "moved_from_there_Å": 0.43, "s_electrons_gained_in_r²SCAN": 0.12, "in_the_perfect_film_in_r²SCAN": {"C_Q_MHz": -324, "η": 0.3}, "C_Q_MHz": {"r²SCAN": 244, "LAK": 247, "HSE06": 259}, "η": {"r²SCAN": 0.08, "LAK": 0.2, "HSE06": 0.12}}, {"nucleus": "¹¹⁵In of atom 39", "is": "a metal with a share of the trapped electrons", "neighbours": "O at 2.07, 2.15, 2.16 and 2.19 Å; nearest metal In at 2.87 Å", "from_the_defect_Å": 2.19, "in_the_perfect_film": "O at 2.08, 2.10, 2.11, 2.15 and 2.22 Å; nearest metal In at 3.18 Å", "moved_from_there_Å": 0.28, "s_electrons_gained_in_r²SCAN": 0.08, "in_the_perfect_film_in_r²SCAN": {"C_Q_MHz": 148, "η": 0.21}, "C_Q_MHz": {"r²SCAN": 236, "LAK": 240, "HSE06": 249}, "η": {"r²SCAN": 0.61, "LAK": 0.69, "HSE06": 0.63}}], "other_atoms_within_4_Å": {"columns": "the atom (and its neighbours), its distance from the defect in Å, C_Q in MHz in the perfect film in r²SCAN, the same here in r²SCAN, LAK and HSE06, and η here in r²SCAN", "rows": ["O 178 (In3, was In4) 2.05 3.25 -3.92 -3.68 -4.16 0.91", "In 11 (5 O) 2.31 -282 237 233 247 0.86", "In 21 (5 O, was 6 O) 2.42 -195 -238 -236 -253 0.43", "O 101 (In3Ga) 2.77 -2.78 -3.15 -2.91 -3.25 0.70", "O 121 (In4) 2.87 2.54 3.00 2.72 3.15 0.34", "O 156 (InGa2) 2.99 5.33 6.05 5.73 6.26 0.49", "O 164 (InGa2) 3.15 5.89 5.84 5.49 6.03 0.32", "O 89 (In2Ga) 3.16 5.74 5.53 5.10 5.82 0.66", "O 74 (In2Ga) 3.28 4.41 4.56 4.28 4.68 0.80", "O 161 (In4) 3.49 -2.56 2.55 2.38 2.64 0.90", "Ga 57 (4 O, was 5 O) 3.62 -15.4 18.5 18.3 18.9 0.22", "O 134 (In2Ga) 3.67 4.57 6.06 5.62 6.32 0.37", "O 124 (In3Ga) 3.70 2.54 2.66 2.48 2.82 0.49", "In 29 (6 O) 3.83 74 -112 -110 -117 0.68", "O 131 (In3) 3.88 4.97 -3.73 -3.50 -3.91 0.90", "Ga 69 (4 O) 3.91 17.9 18.4 18.4 18.8 0.30"]}, "run_times": ["r²SCAN ground state, with core levels and field gradients, in VASP, 2 runs (179 to 180 atoms): 691 to 739 s each on 16 vCPUs (AMD EPYC, Intel Xeon).", "LAK ground state, with core levels and field gradients, in VASP (179 atoms): 1,090 s on 16 vCPUs (AMD EPYC).", "HSE06 ground state, with core levels and field gradients, in VASP (179 atoms): 3,194 s on 16 vCPUs (AMD EPYC)."]}